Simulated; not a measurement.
{"formula": "Zr2SbP", "space_group": "P6_3/mmc", "property": "shifts of the vibrations at Γ with pressure", "method": {"name": "harmonic modes at Γ, from force constants by perturbation theory in r²SCAN, in cells with 2% less and more volume, with the shape and atoms relaxed", "program": "The DFT code, with our own scripts for the modes and their slopes", "known_error": "In our only test on a metal, Sb, the slope was nearly twice the measured one, while in 14 insulators without moments, half of 62 measured slopes, all under 10 cm⁻¹ per GPa, were met within 0.4."}, "notes": ["A Grüneisen parameter is −d ln ν/d ln V, and a slope is that times the frequency over the bulk modulus, both at zero pressure and 0 K.", "In our tests, two codes' Grüneisen parameters differed by up to 0.15 for lines above 170 cm⁻¹, and mostly by up to 0.4 for those from 90 to 150, and none under 90 was compared. For a line near 90 cm⁻¹ that pressure softens fast, they were −5.9 and −4.4.", "In our tests on 20 non-magnetic metals in r²SCAN, 1.5 times the k-points along each axis changed the highest line's Grüneisen parameter by 3% or less in 18, and by 10 and 14% in the other two.", "The k-points can move a metal's low modes far: in our tests a denser mesh raised one by half in one metal, and made a large imaginary one real in another.", "The values leave out spin–orbit coupling."], "caution": "Some of these results are doubtful; see the notes after them.", "values": {"highest_mode_slope_cm-1_per_GPa": 4.7, "highest_mode_gruneisen_parameter": 1.52, "least_gruneisen_parameter_of_modes_from_50_cm-1": 1.2, "modes": [{"frequency_cm-1": 93, "symmetry": "E2g", "allowed_in": "Raman", "gruneisen_parameter": 1.6, "slope_cm-1_per_GPa": 1.2, "kinetic_energy_and_motion": "Sb 76%, Zr 24%"}, {"frequency_cm-1": 101, "symmetry": "E2u", "allowed_in": "neither Raman nor infrared", "gruneisen_parameter": 1.8, "slope_cm-1_per_GPa": 1.5, "kinetic_energy_and_motion": "Zr 85%, P 15%"}, {"frequency_cm-1": 121, "symmetry": "B1g", "allowed_in": "neither Raman nor infrared", "gruneisen_parameter": 1.2, "slope_cm-1_per_GPa": 1.2, "kinetic_energy_and_motion": "Sb 67%, Zr 33%"}, {"frequency_cm-1": 135, "symmetry": "B2u", "allowed_in": "neither Raman nor infrared", "gruneisen_parameter": 1.6, "slope_cm-1_per_GPa": 1.8, "kinetic_energy_and_motion": "Zr 85%"}, {"frequency_cm-1": 150, "symmetry": "E1u", "allowed_in": "infrared", "gruneisen_parameter": 1.7, "slope_cm-1_per_GPa": 2.1, "kinetic_energy_and_motion": "Sb 64%, Zr 31%"}, {"frequency_cm-1": 172, "symmetry": "E1g", "allowed_in": "Raman", "gruneisen_parameter": 1.87, "slope_cm-1_per_GPa": 2.7, "kinetic_energy_and_motion": "Zr 100%"}, {"frequency_cm-1": 180, "symmetry": "E2g", "allowed_in": "Raman", "gruneisen_parameter": 1.87, "slope_cm-1_per_GPa": 2.8, "kinetic_energy_and_motion": "Zr 76%, Sb 24%"}, {"frequency_cm-1": 194, "symmetry": "A2u", "allowed_in": "infrared", "gruneisen_parameter": 1.82, "slope_cm-1_per_GPa": 3.0, "kinetic_energy_and_motion": "Sb 64%, Zr 32%"}, {"frequency_cm-1": 211, "symmetry": "B1g", "allowed_in": "neither Raman nor infrared", "gruneisen_parameter": 2.18, "slope_cm-1_per_GPa": 3.8, "kinetic_energy_and_motion": "Zr 67%, Sb 33%"}, {"frequency_cm-1": 217, "symmetry": "A1g", "allowed_in": "Raman", "gruneisen_parameter": 1.6, "slope_cm-1_per_GPa": 2.9, "kinetic_energy_and_motion": "Zr 100%"}, {"frequency_cm-1": 351, "symmetry": "A2u", "allowed_in": "infrared", "gruneisen_parameter": 1.36, "slope_cm-1_per_GPa": 4.0, "kinetic_energy_and_motion": "P 87%; stretches Zr–P"}, {"frequency_cm-1": 354, "symmetry": "B2u", "allowed_in": "neither Raman nor infrared", "gruneisen_parameter": 1.33, "slope_cm-1_per_GPa": 3.9, "kinetic_energy_and_motion": "P 85%; stretches Zr–P"}, {"frequency_cm-1": 368, "symmetry": "E1u", "allowed_in": "infrared", "gruneisen_parameter": 1.52, "slope_cm-1_per_GPa": 4.7, "kinetic_energy_and_motion": "P 85%; stretches Zr–P"}, {"frequency_cm-1": 369, "symmetry": "E2u", "allowed_in": "neither Raman nor infrared", "gruneisen_parameter": 1.52, "slope_cm-1_per_GPa": 4.7, "kinetic_energy_and_motion": "P 85%, Zr 15%; stretches Zr–P"}], "bulk_modulus_GPa": 120, "percent_change_of_axes_for_1_percent_of_volume": {"a": 0.37, "c": 0.26}}, "structure": {"cell": {"a": 3.843, "c": 13.328}, "sites": [["Zr", "4f", "1/3", "2/3", 0.6029], ["Sb", "2c", "1/3", "2/3", 0.25], ["P", "2a", 0, 0, 0]], "relaxed_in": "r²SCAN", "starting_structure": "a calculated one from the Materials Project"}, "ground_state": {"method": "r²SCAN", "program": "dft", "energy_above_hull_meV_per_atom": 0, "magnetic_order": "none"}, "notes_on_the_results": {"notes": ["If it's really a metal, free electrons largely hide the infrared lines.", "A separate calculation of its harmonic spectrum, by frozen waves, found no imaginary mode at its own wavevectors."]}, "run_times": {"this_property": ["r²SCAN relaxation in a fixed cell, 5 runs (8 atoms, 676 k-points): from 7 s to 11 s (both of those: 3 steps) on 16 vCPUs (AMD EPYC), summing to 42 s.", "r²SCAN DFPT Γ-point phonons with their ground state, 3 runs (8 atoms, 676 k-points): 2.5 to 4.8 min each on 16 vCPUs (AMD EPYC), summing to 11 min.", "Together these used 3.2 vCPU-hours."]}}